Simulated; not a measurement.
{"formula": "NiF2", "space_group": "P4_2/mnm", "property": "relaxed structure and ground state", "method": {"name": "PBE+U (U = 6.2 eV on Ni)", "program": "dft", "in_general": "The crystal is relaxed with density functional theory in a plane-wave PAW code, using PBE+U, with spin. That is PBE, a GGA functional, with Dudarev's U of 2.4 eV on V, 2.8 eV on Cr, 3.9 eV on Mn, 3.5 eV on Fe, 3.32 eV on Co, 6.2 eV on Ni, 4.38 eV on Mo and 6.2 eV on W. DFT starts from a learned potential's guess (PET-MAD or PET-OMat) where that lies near the starting structure, and from the starting structure too where the guess goes far. A few collinear magnetic orders are tried wherever a moment survives, and the relaxation keeps the starting symmetry unless such an order, or an order of the orbitals, lowers it. All this is at 0 K, for perfectly ordered crystals, without zero-point energy, spin–orbit coupling or long-range dispersion forces. Each U acts on the metal's d orbitals, made orthogonal to its neighbours' orbitals. The values are those that Wang et al. use (2021, Sci. Rep. 11, 15496), but we refitted V's, Cr's and Fe's to measured enthalpies, since theirs act on other orbitals and are too strong on these. With a U the d electrons can settle in several states, so the DFT code searches for the lowest within the cell. Where its orbitals have less symmetry than the crystal, the atoms are free to follow.", "caveats": ["The reference energies of O₂, F₂, Cl₂ and each metal with a U, and most values of U, were fitted to measured formation enthalpies, which may have included this crystal's."]}, "values": {"volume_Å3_per_atom": 11.81, "density_g_per_cm3": 4.53, "formation_energy_eV_per_atom": -2.337, "band_gap_eV": 5.08, "least_direct_gap_eV": 5.08, "magnetic_order": "antiferromagnetic", "net_spin_moment_μB_per_formula_unit": 0.0, "largest_atomic_spin_moment_μB": 1.76}, "structure": {"cell": {"a": 4.759, "c": 3.129}, "sites": [["Ni", "2a", 0, 0, 0], ["F", "4f", 0.3039, 0.3039, 0]], "relaxed_in": "PBE+U (U = 6.2 eV on Ni)", "starting_structure": "a measured one from the Crystallography Open Database", "before_relaxation": {"space_group": "P4_2/mnm", "cell": {"a": 4.65, "c": 3.084}, "sites": [["Ni", "2a", 0, 0, 0], ["F", "4f", 0.3036, 0.3036, 0]]}}, "measured": ["Measured at an unlisted temperature: a = 4.650 Å and c = 3.084 Å (Costa et al., Acta Crystallographica B, 1993; COD 2100985). The relaxed volume is 6.3% larger. In the measured cell, the relaxed fractional coordinates put every atom within 0.01 Å of its measured place."], "notes_on_the_results": {"notes": ["Relaxed NiF₂: space group P4_2/mnm, 6 atoms in the primitive cell, 11.81 Å³ per atom, 4.53 g/cm³", "Neighbours: Ni has 6 F at 2.05 Å [NiF₆ octahedron, angles 80 to 100°]. F has 3 Ni at 2.05 Å. The shortest Ni–Ni distance is 3.13 Å.", "Formation energy: −2.337 eV per atom, from Ni's fitted energy and F₂'s fitted energy.", "Magnetism: antiferromagnetic, with no net moment. Spins are parallel out to 3.13 Å, and opposed in all of the Ni–Ni pairs at 3.71 Å and in none at 4.76 Å. The spins form alternating (100) layers, 2.4 Å apart. The moments within atomic spheres, whose radii are about 0.4 of each atom's shortest bond and so grow with it, are Ni ±1.76 μB.", "This is the lowest state found from ten collinear starts. On the structure relaxed from parallel spins, rougher runs with fewer k-points give the states these energies in meV per Ni, by the share of Ni–Ni pairs that are opposed: this order (none at 3.14 Å, all at 3.71 Å and none at 4.76 Å), −15.9; half at 3.14 Å, 3/4 at 3.71 Å and none at 4.76 Å, −12.9; all at 3.14 Å, half at 3.71 Å and half at 4.76 Å, −9.8; all at 3.14 Å, half at 3.71 Å and none at 4.76 Å, −9.5; parallel, 0. With each relaxed and with the full k-points, this state lies 16.1 meV per Ni below parallel spins. The list leaves out further states, from −9.2 up.", "Occupations of the d shells' natural orbitals, out of 1 for each spin, with U = 6.2 eV on Ni: Ni, majority 1.00 × 5 and minority 1.00 × 3, 0.09 × 2.", "Band gap (PBE+U): 5.08 eV, direct, at Γ."]}, "run_times": {"this_calculation": ["PBE+U single point, 16 runs: from 2 s (6 atoms, 72 k-points, light settings) to 27 s (6 atoms, 504 k-points, spin-polarised) on 4 vCPUs (AMD EPYC), summing to 2.7 min.", "PBE+U relaxation, 2 runs (6 atoms, spin-polarised): 29 s (504 k-points, 4 steps) and 34 s (128 k-points, 6 steps) on 4 vCPUs.", "PBE+U single point with band energies, 2 runs (6 atoms, 504 k-points, spin-polarised): 12 s (bands at 22 k-points) and 18 s (bands at 141 k-points) on 4 vCPUs (Intel Xeon).", "Together these used 17 vCPU-minutes."]}}